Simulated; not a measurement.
{"kind": "a ferroelectric domain wall in a random alloy", "material": "Al₀.₉₁₇Mg₀.₀₅₆Ta₀.₀₂₈N", "phase": "wurtzite (P6₃mc), whose non-polar parent has flat hexagonal layers. That phase is assumed, and needn't be the stable one, nor switch in practice", "condition": "on its own relaxed lattice", "wall": "180° wall on (10-10), the zigzag inversion boundary IDB*", "method": "Plane-wave PAW DFT at 0 K, with no applied field and no zero-point energy, in the DFT code, whose builds are named with the runs below. The main method is r²SCAN+rVV10, on whose forces the structures were relaxed. The periodic cell has 216 sites and two walls, and is 24 Å long. It holds one random arrangement (number 1), with the guests spread evenly over the planes, and its lattice is the single domain's, relaxed in the host's shape. The wall's energy is the mean of four walls, from two cells in which the domains have changed places, so that the alloy's local preference for either domain cancels. One wall was then put at four places, 2.7 Å apart, which climbing elastic bands join, with the wall held flat, so that all the rows of atoms in one plane reverse together. A wall that moves row by row meets lower barriers. The learned potential PET-MAD proposed starts and steps. It relaxed 6 shaken copies of each single domain, 11 of each place of the wall and several starting paths for each band, and DFT tried the lowest. A copy of a single domain in which a row had reversed wasn't counted, though in a rich alloy one can be lower. The values in r²SCAN, PBEsol, LDA and HSE06 are single points on the main method's structures, stretched as each one's lattice of the pure host is, which tend to agree better than separate relaxations would. In a rich alloy the pure host's stretch leaves the other methods under stress. The DFT code's energies are on a shifted 2×2×1 k-mesh, at a cutoff of 540 eV (510 in HSE06). Its search for lower electronic states was on for each of those points, which were closed shells, without spin.", "numerical_checks": "One arrangement in a small cell is only a sample. Along one series of AlScN the wall's energy strayed from a smooth trend by up to about 20%. Barriers hold only for the cell that is named, since in AlN eight lone defects' effects on one changed by 100% of their mean size, on average, in a cell of twice the area.", "series": ["The 180° wall on (10-10), the zigzag inversion boundary IDB*, in AlN alloyed with Mg and Ta in the ratio 2:1, in arrangement 1, changing the share of its Al that is replaced", "The 180° wall on (10-10), the zigzag inversion boundary IDB*, in AlN with about 8% of its Al replaced, in arrangement 1, changing the guests"], "lab_check": "No measured barrier or binding energy was found, nor any directly measured wall energy, so those are unchecked. The main method met five of six marks on walls' structure and gap, which were set beforehand. At GaN's (10-10) wall one domain's Ga layers lie 7.5 pm along c from the other's N layers, against a measured 8 ± 1 (7% less), and the wall expands by 4.7 pm, against 0 ± 4, which is the miss (1.7% of the planes' spacing; Labat et al., doi:10.1021/acsnano.5b03857). That plane is lower than (11-20), as is seen. The gap there is unchanged within 0.4%, where luminescence suggests a fall of 0.55% (arXiv:1607.04036). That met its mark only barely, so small changes of a gap shouldn't be trusted. In GaN with 31% Sc, the steps between facing columns are 2% larger for the metals, and 15% smaller for N, than those imaged in a film that its authors modelled at that share (arXiv:2312.08645).", "wall_energy_mJ_per_m2": {"r²SCAN+rVV10": 238, "r²SCAN": 227, "PBEsol": 232, "LDA": 244, "HSE06": 229}, "mean_barrier_of_the_three_steps_in_both_directions_mJ_per_m2": {"r²SCAN+rVV10": 528, "r²SCAN": 528, "PBEsol": 485, "LDA": 508, "HSE06": 522}, "agreement": "The methods agree on the sign of the wall's energy, and span 7% of the largest value. The methods agree on the sign of the mean barrier to one step of the wall, and span 8% of the largest value.", "frame": "The wall lies in the xy plane, with the domain A above it and B below, and a step moves it upwards, so that B grows. From the non-polar parent, A's cations are shifted against its anions towards +x, and B's towards −x, and at a 90° wall both towards +z as well. A row is a line of atoms along x.", "steps": [{"band": 1, "cations_in_the_rows_that_reverse": {"Al": 11, "Mg": 1}, "barrier_upwards_and_downwards_eV": {"r²SCAN+rVV10": [3.115, 3.168], "r²SCAN": [3.127, 3.178], "PBEsol": [2.887, 2.925], "LDA": [2.964, 3.006], "HSE06": [3.094, 3.141]}}, {"band": 2, "cations_in_the_rows_that_reverse": {"Al": 11, "Mg": 1}, "barrier_upwards_and_downwards_eV": {"r²SCAN+rVV10": [3.294, 3.482], "r²SCAN": [3.299, 3.485], "PBEsol": [3.043, 3.227], "LDA": [3.137, 3.324], "HSE06": [3.26, 3.452]}}, {"band": 3, "cations_in_the_rows_that_reverse": {"Al": 11, "Ta": 1}, "barrier_upwards_and_downwards_eV": {"r²SCAN+rVV10": [2.908, 2.576], "r²SCAN": [2.907, 2.577], "PBEsol": [2.67, 2.355], "LDA": [2.757, 2.436], "HSE06": [2.846, 2.517]}}], "in_r²SCAN+rVV10": {"lattice_Å": {"a": 3.129, "c": 4.991}, "shift_between_the_domains_as_a_share_of_the_pure_host's": 0.995, "wall's_area_in_the_cell_Å2": 93.7, "pure_host's_wall_energy_mJ_per_m2": 257, "bonds_and_charges": {"about": "An ion's neighbours are the counter-ions within 1.27 times the mean of its three shortest bonds.", "in_a_single_domain": {"Al": {"ions_by_number_of_neighbours": {"4": 99}, "shortest_mean_longest_bond_Å": [1.82, 1.894, 1.995], "least_and_most_Bader_charge": [2.49, 2.5]}, "N": {"least_and_most_Bader_charge": [-2.5, -2.07]}, "Mg": {"ions_by_number_of_neighbours": {"4": 6}, "shortest_mean_longest_bond_Å": [2.005, 2.033, 2.078], "least_and_most_Bader_charge": [1.69, 1.69]}, "Ta": {"ions_by_number_of_neighbours": {"4": 3}, "shortest_mean_longest_bond_Å": [1.898, 1.941, 1.956], "least_and_most_Bader_charge": [2.53, 2.53]}}, "within_2.9_Å_of_the_walls": {"Al": {"ions_by_number_of_neighbours": {"4": 44}, "shortest_mean_longest_bond_Å": [1.811, 1.888, 2.001], "least_and_most_Bader_charge": [2.5, 2.51]}, "N": {"least_and_most_Bader_charge": [-2.51, -2.14]}, "Mg": {"ions_by_number_of_neighbours": {"4": 3}, "shortest_mean_longest_bond_Å": [1.998, 2.033, 2.117], "least_and_most_Bader_charge": [1.69, 1.7]}, "Ta": {"ions_by_number_of_neighbours": {"4": 1}, "shortest_mean_longest_bond_Å": [1.932, 1.944, 1.97], "least_and_most_Bader_charge": [2.53, 2.53]}}}}, "gap_on_the_k-mesh,_which_misses_Γ,_in_a_single_domain_and_with_the_walls_eV": {"r²SCAN+rVV10": [3.31, 3.06], "HSE06": [4.23, 3.96]}, "structure_in_r²SCAN+rVV10": {"about": "The atoms within 2.9 Å of the plane where the domains were joined, in Å.", "cell": [[9.982, 0.0, 0.0], [0.0, 9.387, 0.0], [0.035, 1.561, 24.446]], "atoms": ["Al -0.367 6.237 -1.805", "N 2.719 6.243 -1.841", "Al -0.374 0.021 -1.809", "N 2.711 -0.004 -1.795", "Al -0.370 3.133 -1.796", "N 2.736 3.153 -1.816", "Al 4.604 6.258 -1.700", "N 7.765 6.138 -1.886", "Al 4.598 0.002 -1.685", "N 7.759 0.114 -1.881", "Al 4.619 3.132 -1.794", "N 7.720 3.137 -1.827", "Al 2.128 7.803 -0.931", "N 0.175 7.824 -0.960", "Al 2.135 1.596 -0.936", "N 0.216 1.572 -0.954", "Al 2.151 4.688 -0.920", "N 0.239 4.689 -0.929", "Mg 7.236 7.820 -0.933", "N 5.121 7.819 -0.893", "Al 7.150 1.581 -0.962", "N 5.216 1.582 -0.936", "Al 7.138 4.683 -0.960", "N 5.206 4.685 -0.929", "Al 0.317 7.808 0.946", "N 2.185 7.707 0.899", "Al 0.344 1.586 0.943", "N 2.216 1.675 0.896", "Al 0.345 4.685 0.959", "N 2.261 4.693 0.961", "Al 5.351 7.833 0.974", "N 7.247 7.812 1.096", "Al 5.329 1.568 0.957", "N 7.264 1.587 0.924", "Al 5.314 4.688 0.959", "N 7.237 4.685 0.928", "Mg 2.816 9.382 1.797", "N -0.251 9.396 1.836", "Al 2.839 3.129 1.809", "N -0.265 3.138 1.832", "Al 2.832 6.257 1.798", "N -0.267 6.237 1.845", "Al 7.830 9.413 1.771", "N 4.848 9.404 1.820", "Al 7.834 3.135 1.797", "N 4.742 3.131 1.826", "Al 7.837 6.227 1.768", "N 4.730 6.249 1.824"]}, "run_times": ["r²SCAN+rVV10 relaxation of the unit cell, with starts or steps proposed by the learned potential PET-MAD, and its Berry phases (4 atoms): 26 s on 8 vCPUs (AMD EPYC).", "r²SCAN+rVV10 relaxations and elastic bands of a clean wall in the DFT code, with starts or steps proposed by the learned potential PET-MAD (36 atoms): 259 s on 8 vCPUs (AMD EPYC).", "r²SCAN+rVV10 single points, with a search for lower electronic states (36 atoms): 39 s on 8 vCPUs (AMD EPYC).", "r²SCAN+rVV10 relaxations of the alloy's two single domains, in the DFT code, with starts or steps proposed by the learned potential PET-MAD (216 atoms): 255 s on 16 vCPUs (Intel Xeon).", "r²SCAN+rVV10 relaxations of the alloy with the wall at one place, in the DFT code, with starts or steps proposed by the learned potential PET-MAD, 5 runs (216 atoms): 145 to 624 s each on 16 vCPUs (AMD EPYC, Intel Xeon).", "r²SCAN+rVV10 elastic bands of one step of the wall, in the DFT code, with starts or steps proposed by the learned potential PET-MAD, 3 runs (216 atoms): 1,069 to 3,028 s each on 16 vCPUs (AMD EPYC, Intel Xeon).", "r²SCAN+rVV10 single points, with a search for lower electronic states (216 atoms): 1,076 s on 16 vCPUs (AMD EPYC).", "r²SCAN relaxation of the unit cell, with starts or steps proposed by the learned potential PET-MAD, and its Berry phases (4 atoms): 22 s on 8 vCPUs (AMD EPYC).", "r²SCAN single points, with a search for lower electronic states (216 atoms): 1,176 s on 16 vCPUs (Intel Xeon).", "PBEsol relaxation of the unit cell, with starts or steps proposed by the learned potential PET-MAD, and its Berry phases (4 atoms): 20 s on 8 vCPUs (AMD EPYC).", "PBEsol single points, with a search for lower electronic states (216 atoms): 362 s on 16 vCPUs (Intel Xeon).", "LDA relaxation of the unit cell, with starts or steps proposed by the learned potential PET-MAD, and its Berry phases (4 atoms): 17 s on 8 vCPUs (AMD EPYC).", "LDA single points, with a search for lower electronic states (216 atoms): 185 s on 16 vCPUs (AMD EPYC).", "HSE06 relaxation of the unit cell, with starts or steps proposed by the learned potential PET-MAD (4 atoms): 19 s on 8 vCPUs (AMD EPYC).", "HSE06 single points, with a search for lower electronic states (216 atoms): 19,987 s on 16 vCPUs (Intel Xeon)."]}